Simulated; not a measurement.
{"material": "amorphous Hf₅₈Nb₂₀Y₁₂La₁₀ oxide", "nominal_atomic_percent": {"Hf": 19.4, "La": 3.34, "Nb": 6.69, "O": 66.56, "Y": 4.01}, "how_its_cells_were_made": "The learned potential PET-MAD-S 1.6 cooled 6 melts of about 100 atoms (starting temperature 4100 to 4500 K) at 91 to 98 K/ps, with its pressure corrected to DFT's, to 45% of their starting temperature, and then to 300 K in a few ps. VASP, in r²SCAN+rVV10 without spin, then relaxed each glass's atoms and volume at 0 K. Springs kept the hot anions from pairing. So fast a quench leaves more disorder than a real glass has, and the composition may really crystallise or unmix.", "cell": "Number 2 of 6. One cell's values scatter about the glass's.", "atoms_in_the_cell": {"Hf": 19, "La": 4, "Nb": 6, "O": 65, "Y": 4}, "structure": {"method": "A learned potential's quench, last relaxed in r²SCAN+rVV10 by our DFT code.", "cubic_cell_side_angstrom": 10.86, "positions_angstrom": {"Hf": [[6.43, 8.7, 7.73], [3.93, 5.1, 7.63], [3.47, 2.12, 9.32], [10.43, 7.24, 3.26], [7.31, 6.54, 5.89], [6.66, 6.35, 10.05], [0.33, 10.11, 2.75], [8.52, 2.1, 3.53], [3.02, 8.79, 1.8], [5.55, 4.08, 4.62], [0.7, 3.11, 8.04], [1.2, 10.27, 9.88], [2.51, 4.56, 4.26], [5.61, 1.21, 7.13], [9.84, 1.54, 0.16], [1.76, 7.41, 5.66], [5.66, 10.82, 3.78], [0.12, 4.09, 1.87], [4.84, 7.78, 4.2]], "La": [[3.8, 5.29, 0.79], [6.44, 2.38, 0.56], [9.87, 7.74, 8.36], [8.05, 9.44, 0.66]], "Nb": [[3.03, 10.4, 6.71], [9.7, 4.68, 9.98], [7.01, 3.78, 7.62], [0.62, 1.92, 5.03], [8.66, 0.28, 8.25], [4.69, 10.01, 10.08]], "O": [[2.68, 6.5, 7.16], [1.68, 0.55, 5.67], [1.17, 8.19, 2.17], [7.17, 7.35, 0.94], [7.23, 6.79, 8.09], [6.25, 2.62, 5.81], [0.84, 5.96, 4.3], [3.83, 4.09, 5.72], [1.95, 2.53, 3.79], [3.98, 2.98, 0.25], [5.13, 1.37, 2.46], [3.16, 8.92, 5.55], [10.02, 2.78, 9.36], [5.84, 5.12, 6.6], [7.18, 3.57, 3.25], [5.22, 3.2, 8.22], [2.58, 3.89, 8.55], [10.37, 2.31, 6.55], [5.73, 10.23, 0.7], [3.16, 8.9, 10.68], [8.86, 6.36, 10.12], [8.21, 4.69, 6.37], [5.81, 8.37, 9.69], [4.58, 9.8, 7.96], [0.3, 8.81, 4.54], [1.27, 3.76, 5.89], [6.23, 4.9, 0.73], [6.18, 6.05, 4.11], [0.35, 8.56, 9.94], [1.51, 1.61, 9.08], [7.67, 2.01, 7.79], [3.57, 1.31, 7.41], [9.62, 10.49, 6.84], [9.81, 5.81, 2.04], [8.02, 0.93, 10.23], [5.3, 0.96, 9.39], [6.64, 9.0, 3.96], [4.77, 5.77, 9.38], [10.46, 4.91, 8.18], [7.54, 0.63, 4.39], [5.58, 7.73, 6.13], [8.15, 8.27, 6.44], [9.37, 8.96, 2.7], [0.46, 4.88, 10.82], [10.28, 0.25, 9.3], [10.64, 10.61, 0.86], [1.96, 4.68, 2.21], [8.44, 1.25, 1.8], [7.55, 4.34, 9.31], [4.17, 7.19, 2.15], [10.15, 3.38, 3.82], [6.97, 10.57, 7.13], [8.16, 9.4, 9.02], [4.77, 0.24, 5.51], [1.82, 9.82, 7.97], [0.02, 6.95, 6.51], [9.11, 3.57, 0.73], [8.86, 6.54, 4.43], [10.29, 0.72, 3.96], [0.64, 2.28, 1.22], [3.1, 0.44, 10.55], [4.22, 4.03, 3.14], [4.22, 9.48, 3.27], [2.17, 10.67, 2.3], [3.26, 6.5, 4.53]], "Y": [[8.73, 9.66, 4.93], [7.58, 5.69, 2.33], [10.26, 4.99, 5.76], [2.98, 1.85, 1.93]]}}, "density": {"method": "The volume that VASP's r²SCAN+rVV10 gave after the learned potential's quench.", "known_error": "It was 4% from the measured density (root mean square) in 45 oxide glasses and dense films.", "g_per_cm3": 7.65}, "thermal_conductivity": {"method": "Calculated by the harmonic theory of Allen and Feldman, in r²SCAN+rVV10 without spin, by our plane-wave PAW DFT code. That relaxed the cell's atoms again at its volume, to 0.003 eV/Å, and found its force constants by perturbation theory, at 500 eV and Γ. They were interpolated to 4×4×4 wavevectors, with the long-ranged forces of the Born charges. A mode's diffusivity sums its couplings to the others by the heat flux, and we gave that sum's delta function a Gaussian's standard deviation of 1.1 meV, which is four spacings of the lower half of the modes. The modes have Bose–Einstein statistics, and the structure is frozen at every temperature. Anharmonicity, the long free paths of sound waves, any electrons' heat and a film's interfaces are left out.", "known_error": "It usually reads low, and it failed its check on films. For about 55 bulk oxide glasses at room temperature, it gave a median 0.8 of the measured value, and 0.65 to 1.1 for eight in ten. About a quarter of those were measured as diffusivities, which we multiplied by our own heat capacities. For 19 oxide and nitride films the median was 0.8 too, but that range was 0.5 to 1.6, and it predicted the changes between one laboratory's films no better than assuming none. In–Zn and In–Ga–Zn oxides read 0.45 to 0.75, and no oxide of Hf or Zr could be checked. Other temperatures are nearly unchecked, and the cold values can be much lower still, as Si₃N₄'s was at 100 K.", "at_300_k_w_per_m_k": 0.817, "along_x_y_and_z_at_300_k_w_per_m_k": [0.832, 0.851, 0.766], "by_temperature_w_per_m_k": {"100 K": 0.397, "150 K": 0.551, "200 K": 0.669, "250 K": 0.755, "300 K": 0.817, "400 K": 0.894, "500 K": 0.937, "600 K": 0.964}}, "dielectric_response": {"method": "Perturbation theory in r²SCAN+rVV10 by our DFT code, on a shifted 2×2×2 mesh, with the ions' part from the harmonic modes at Γ. One soft mode can dominate that part in a cell.", "known_error": "These weren't themselves checked against measurements. In 356 oxide cells both constants were a median 2% above those of a method in VASP, whose static constant erred by about 25% against measured oxides. That one was 1.6 to 1.8 times too high for five of nine films with much La or Zr, and only 0.4 to 0.6 of the four highest measured constants, those of Nb₂O₅, SrTa₂O₆, LaLuO₃ and a bismuth borate.", "electronic_dielectric_constant": 4.43, "static_dielectric_constant": 22.2, "mean_born_charges_e": {"Hf": 4.93, "La": 4.38, "Nb": 5.85, "O": -2.5, "Y": 4.04}}, "run_times": ["r²SCAN+rVV10 relaxation, perturbation theory with a field and Allen–Feldman sums in our DFT code (98 atoms): 737 s on 16 vCPUs (AMD EPYC)."]}